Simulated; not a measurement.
{"formula": "Y3Ni2Sn4", "space_group": "C2/m", "property": "relaxed structure and formation energy", "method": {"name": "r²SCAN", "program": "dft", "known_error": "On alloys and other crystals with few anions or none in our tests, it missed measured formation enthalpies by 0.05 eV per atom and volumes by 1.5% on average. Its competing phases and elements may have used any of our builds. Put on one zero, their energies agreed within 0.13 meV per atom in nine of ten, but about one magnetic run in fifty ended in another state."}, "notes": ["DFT took every step of the relaxation. No distortion of lower symmetry was looked for, except any that an order of spins or orbitals brings, so the crystal may be unstable against one.", "The values with spin–orbit coupling rest on a further run, with no atom moved. All the others leave it out.", "The hull is built from a list of measured and predicted phases of these elements, in the same method. Most of those were relaxed by a learned potential and then loosely by DFT, which in a few left the potential's cell as it was.", "In our tests the cohesive energies of 22 transition metals missed by 0.4 eV per atom on average, and a compound carries its elements' errors in proportion.", "The states at the Fermi level are averaged over about 0.1 eV.", "A label such as Y1 counts that element's sites, in the structure's order.", "The formation energy is relative to hcp Y (ferromagnetic in r²SCAN, unlike the real metal; the moments lower that metal by about 40 meV per Y atom), ferromagnetic fcc Ni and grey Sn.", "r²SCAN puts grey tin, the reference for Sn, about 0.1 eV per atom too far below white tin, the metal (against the real difference in Mehl et al., arXiv:2010.07168). So a metal's formation energy can be about 0.1 eV too high for each Sn atom, as our fit to measured intermetallics also finds, with a wide scatter. That changes its energy above the hull only where elemental Sn is a competing phase."], "caution": "Some of these results are doubtful; see the notes after them.", "structure": {"cell": {"a": 11.27, "b": 4.497, "c": 8.558, "beta": 103.92}, "sites": [["Y", "2a", 0, 0, 0], ["Y", "4i", 0.3508, 0, 0.3408], ["Ni", "4i", 0.4063, 0, 0.7206], ["Sn", "4i", 0.0739, 0, 0.3838], ["Sn", "4i", 0.2798, 0, 0.9156]], "relaxed_in": "r²SCAN", "before_relaxation": {"source": "a guess, made by putting other elements into a known structure and scaling its cell", "space_group": "C2/m", "cell": {"a": 11.488, "b": 4.318, "c": 8.541, "beta": 99.72}, "sites": [["Y", "2a", 0, 0, 0], ["Y", "4i", 0.3344, 0, 0.3393], ["Ni", "4i", 0.3959, 0, 0.7233], ["Sn", "4i", 0.0557, 0, 0.385], ["Sn", "4i", 0.2712, 0, 0.9281]]}}, "values": {"formation_energy_eV_per_atom": -0.603, "energy_above_hull_meV_per_atom": 89, "cohesive_energy_eV_per_atom": 4.46, "band_gap_eV": 0.0, "states_at_fermi_level_per_eV_per_atom": 0.45, "unenhanced_sommerfeld_coefficient_mJ_per_K2_per_mol_of_atoms": 1.07, "density_g_per_cm3": 6.78, "volume_Å3_per_atom": 23.39, "magnetic_order": "none", "formation_energy_with_spin_orbit_eV_per_atom": -0.605, "band_gap_with_spin_orbit_eV": 0.0, "states_at_fermi_level_with_spin_orbit_per_eV_per_atom": 0.46, "dimensions_of_bonding": 3, "is_polar": false, "nearest_neighbours_Å": {"Ni–Sn": 2.44, "Y–Ni": 2.91, "Y–Sn": 3.19}, "neighbours": {"Y1": "8 Sn (2 at 3.19, 4 at 3.30 and 2 at 3.40 Å) and 4 Ni at 3.27 Å", "Y2": "4 Ni (1 at 2.91, 1 at 3.16 and 2 at 3.60 Å) and 8 Sn at 3.22 to 3.53 Å", "Ni": "3 Sn (1 at 2.44 and 2 at 2.45 Å) and 6 Y at 2.91 to 3.60 Å", "Sn1": "2 Ni at 2.45 Å (133° apart), 1 Sn at 2.89 Å and 6 Y at 3.19 to 3.33 Å", "Sn2": "1 Ni at 2.44 Å, 2 Sn at 2.84 Å and 6 Y at 3.24 to 3.53 Å"}, "shortest_distances_of_other_pairs_Å": {"Y–Y": 3.79}, "lowest_mixture_of_other_formulas": [{"formula": "YNiSn2", "space_group": "Pnma", "share_of_atoms": 0.444, "formation_energy_eV_per_atom": -0.6, "structure_is_from": "the Materials Project"}, {"formula": "YNiSn", "space_group": "Pnma", "share_of_atoms": 0.333, "formation_energy_eV_per_atom": -0.708, "structure_is_from": "the Materials Project"}, {"formula": "YSn", "space_group": "Cmcm", "share_of_atoms": 0.222, "formation_energy_eV_per_atom": -0.853, "structure_is_by_analogy": true}], "energy_above_that_mixture_meV_per_atom": 89, "lower_form_from_a_second_start": {"space_group": "C2/m", "cell": {"a": 11.314, "b": 4.382, "c": 8.496, "beta": 105.02}, "sites": [["Y", "2a", 0, 0, 0], ["Y", "4i", 0.3715, 0, 0.3133], ["Ni", "4i", 0.2948, 0, 0.6072], ["Sn", "4i", 0.0877, 0, 0.3877], ["Sn", "4i", 0.2962, 0, 0.9128]]}}, "notes_on_the_results": {"notes": ["Started from a learned potential's guess instead, DFT relaxes the crystal into another form, with space group C2/m and 22.60 Å³ per atom, which is 80 meV per atom lower.", "Neighbours in that form: Y1 has 8 Sn (4 at 3.13, 2 at 3.18 and 2 at 3.61 Å). Y2 has 4 Ni (1 at 2.85, 2 at 3.08 and 1 at 3.66 Å) and 8 Sn at 3.19 to 3.43 Å. Ni has 4 Sn (2 at 2.56 and 2 at 2.59 Å), 4 Y (1 at 2.85, 2 at 3.08 and 1 at 3.66 Å) and 2 Ni at 2.86 Å. Sn1 has 3 Ni (2 at 2.56 and 1 at 2.59 Å), 1 Sn at 3.09 Å and 6 Y at 3.18 to 3.43 Å. Sn2 has 1 Ni at 2.59 Å, 2 Sn at 2.98 Å and 6 Y at 3.13 to 3.61 Å. The shortest Y–Y distance is 3.71 Å.", "The other values and the later notes are of the crystal, and not of that form.", "Another structure of this formula, one from Alexandria in space group C2/m too but with its atoms arranged differently, lies 80 meV per atom below the crystal. That structure has a formation energy of −0.683 eV per atom and 22.6 Å³ per atom, and is listed with 9 atoms in its primitive cell. On its own mesh of k-points, that structure's gap is zero in r²SCAN.", "No lower state came from starting with parallel or opposed spins."]}, "run_times": {"relaxation_and_ground_state": ["The learned potential PET-OMat, first guess at the structure, which DFT may not use (9 atoms): 12 s on 4 vCPUs (Intel Xeon).", "r²SCAN single point, 7 runs (9 atoms): from 19 s (192 k-points, light settings) to 26 s (48 k-points, spin-polarised) on 4 vCPUs (Intel Xeon), summing to 2.6 min.", "r²SCAN single point, 18 runs: from 5 s (9 atoms, 192 k-points, spin-polarised, light settings) to 62 s (18 atoms, 96 k-points, spin-polarised, light settings) on 16 vCPUs, summing to 6.9 min.", "r²SCAN relaxation, 3 runs (9 atoms, 5 steps): from 5 s (80 k-points) to 33 s (200 k-points) on 16 vCPUs, summing to 46 s.", "r²SCAN single point with band energies (9 atoms, 240 k-points, bands at 347 k-points): 10 s on 16 vCPUs (AMD EPYC).", "r²SCAN single point with density of states (9 atoms, 108 k-points, 864-point k-mesh for the density of states): 7 s on 16 vCPUs (AMD EPYC).", "r²SCAN+SOC single point with density of states (9 atoms, 108 k-points, 864-point k-mesh for the density of states): 56 s on 16 vCPUs (Intel Xeon).", "Together these used 2.5 vCPU-hours."]}}